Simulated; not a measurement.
{"formula": "Sc3Fe4P4", "space_group": "Immm", "property": "altermagnetism and spin splitting", "method": {"name": "r²SCAN", "program": "The DFT code and BoltzTraP2 26.3.1", "known_error": "Its classing of a given order agreed with a second analysis for all 137 antiferromagnets in our tests, and r²SCAN overstated the largest splitting by 40% in the one metal that we set against photoemission (Yang et al., arXiv:2405.12575)."}, "notes": ["The remaining notes are on the crystal's structure and ground state.", "r²SCAN puts the magnetic metals Cr, Fe and Co too low in energy beside many of their compounds, so one that has been made can seem unstable, most of all where that element is among its competing phases.", "r²SCAN can give a metal moments that are too large, or that the real one lacks, and can choose the wrong order."], "caution": "The crystal's structure or ground state is in some doubt; see the notes after the results.", "values": {"is_altermagnet": true, "largest_spin_moment_within_a_sphere_μB": 2.21, "wave_type": "d", "mean_splitting_in_the_top_1_eV_of_filled_states_eV": 0.075, "mean_splitting_in_the_bottom_1_eV_of_empty_states_eV": 0.078, "largest_splitting_in_those_filled_states_eV": 0.501, "largest_spin_polarisation_of_a_current_percent": 22, "is_clearly_below_other_sorts_of_order": null, "best_other_order_less_best_altermagnet_meV_per_magnetic_atom": 4.1}, "structure": {"cell": {"a": 3.539, "b": 6.92, "c": 12.552}, "sites": [["Sc", "2a", 0, 0, 0], ["Sc", "4j", 0.5, 0, 0.3847], ["Fe", "8l", 0, 0.3006, 0.3209], ["P", "4h", 0, 0.2143, 0.5], ["P", "4i", 0, 0, 0.2243]], "relaxed_in": "r²SCAN", "starting_structure": "a calculated one from the Open Quantum Materials Database"}, "ground_state": {"method": "r²SCAN", "program": "dft", "energy_above_hull_meV_per_atom": 73, "magnetic_order": "antiferromagnetic"}, "notes_on_the_results": {"notes": ["In the calculated order, spins are parallel out to 2.61 Å, and opposed in all of the Fe–Fe pairs at 2.76 Å and in none at 3.54 Å. The real crystal's pattern can be another.", "It is an altermagnet, of d-wave type. No translation or inversion takes one spin's atoms to the other's, but a twofold rotation does. So the two spins' bands are split, with a sign that changes across two surfaces through Γ. Of the orders that were searched, the best that isn't an altermagnet lies 4.1 meV per Fe higher. That compares the best order of each sort on the structure and k-points of the search's rougher runs, and so leaves out what each gains by relaxing. An order that alternates from cell to cell is no altermagnet. For each of the 4 distinct ways to double the cell, the one that is most like this order was also run, with no atom moved from this order's own relaxed structure. The lowest of those, which alternates across the (001) planes, lies 19 meV per Fe higher. The energy that is given for the best other order counts the lowest of the doubled cells too.", "The splittings leave out spin–orbit coupling, and are between each band and the same band of the other spin at its k-point. A mean splitting is over a mesh of 1,009 k-points that is skewed to keep off the planes where symmetry allows no splitting. The largest splitting found in the top 1 eV of the filled states is 0.50 eV, between −0.81 and −0.31 eV from the Fermi level, at a point near k = (0.04, 0.19, 0.63). Bands are paired in order of energy, which understates a splitting where they cross. By BoltzTraP2, at 300 K and with one relaxation time for both spins, a current is polarised by up to 22%, one way along [0 2 1] and the other way along [0 2 −1]. Here k is in the reciprocal axes of the conventional cell.", "The remaining notes are on the crystal's structure and ground state.", "Against the structure on which the magnetic orders were first compared, the lowest one's relaxation strains the crystal by up to 1.3%."]}, "run_times": {"this_property": ["r²SCAN single point with band energies (11 atoms, 648 k-points, bands at 504 k-points, spin-polarised): 48 s on 16 vCPUs (AMD EPYC).", "BoltzTraP2, band interpolation and Boltzmann transport for one spin (11 atoms, 6 bands, 414 irreducible k-points): 3 s on 16 vCPUs (Intel Xeon).", "r²SCAN single point, 5 runs (spin-polarised): from 21 s (11 atoms, 480 k-points) to 1.7 min (22 atoms, 240 k-points) on 16 vCPUs (AMD EPYC), summing to 4.5 min.", "Together these used 86 vCPU-minutes."]}}